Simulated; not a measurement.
{"formula": "MgMnGaO4", "space_group": "P4_122", "property": "orbital make-up of the electronic states", "method": {"name": "r²SCAN+U (U = 1.7 eV on Mn), with Löwdin's projections of the states", "program": "our DFT code", "known_error": "In our tests on eleven compounds of Cr to Ni, VASP's U, which acts on other orbitals than our DFT code's, gave the d states 1 to 9 points more of the valence edge, in one made the lowest empty state another band's, and moved the d states' centre up by up to 0.4 eV and the anion's p down by up to 0.6 in the five where those were compared, while another choice of orbitals often changes a share by 10 to 60% of itself."}, "notes": ["Our DFT code projects the states on free atoms' orbitals, made orthogonal by Löwdin's method, and our own script averages over energy, so counts and shares are approximate.", "A shell's centre is the mean energy of the middle 80% of its filled states, over all its element's atoms, and its marks are the means around their 10% and 90% points. Its count includes its share of the bonds, so a formally empty shell has one too.", "What a shell has below the lowest energy that is counted, as in the 2s bands of N, O and F, is left out, so its count can be short.", "Energies are from the valence-band top, and states are counted down to −12 eV, or −17 for Ga 4s. A shell may have gaps between its marks, so its centre is a mean and needn't be a level. Weight in a distant band can pull a mark far out, and the centre too.", "The U lowers the filled states of the shell that it acts on and raises the empty ones, so these figures depend on its size.", "The shares of the highest filled and the lowest empty state are means over any states that are degenerate with them. Those within 0.3 eV can differ, since a flatter band nearby can outweigh that state.", "The rest of the states lies in shells that aren't named, such as most elements' outer s, or in no orbital, as between the atoms. Most metals' empty p shells aren't projected on, so their neighbours' counts and shares take in part of that weight.", "The remaining notes are on the crystal's structure and ground state.", "In our tests on oxides, the gap in r²SCAN with a U missed measured ones by 0.5 eV on average, and was about as often too wide as too narrow.", "r²SCAN+U can choose the wrong magnetic order, or give one to a crystal that really has none."], "caution": "The crystal's structure or ground state is in some doubt; see the notes after the results.", "structure": {"cell": {"a": 5.804, "c": 8.831}, "sites": [["Mg", "4c", 0.2484, 0.2484, 0.375], ["Mn", "4a", 0, 0.2512, 0], ["Ga", "4b", 0.5, 0.2504, 0], ["O", "8d", 0.0295, 0.2489, 0.7502], ["O", "8d", 0.2498, 0.4806, 0.9853]], "relaxed_in": "r²SCAN+U (U = 1.7 eV on Mn)", "starting_structure": "a calculated one from the Open Quantum Materials Database"}, "values": {"filled_shells": {"Mn 3d": {"electrons_per_atom": 4.9, "centre_eV": -3.7, "lower_mark_eV": -5.9, "upper_mark_eV": -1.0}, "Ga 4s": {"electrons_per_atom": 0.5, "centre_eV": -6.55, "lower_mark_eV": -7.2, "upper_mark_eV": -4.1}, "Ga 4p": {"electrons_per_atom": 0.7, "centre_eV": -4.79, "lower_mark_eV": -6.0, "upper_mark_eV": -2.7}, "O 2p": {"electrons_per_atom": 5.1, "centre_eV": -3.5, "lower_mark_eV": -5.9, "upper_mark_eV": -1.7}}, "shares_within_0.3_eV_of_the_valence_band_top_percent": {"O 2p": 54, "Mn 3d": 41, "Ga 4p": 1, "the rest": 4}, "shares_within_0.3_eV_of_the_conduction_band_bottom_percent": {"Mn 3d": 54, "O 2p": 37, "Ga 4p": 2, "the rest": 7}, "shares_of_the_highest_filled_state_percent": {"O 2p": 55, "Mn 3d": 40, "the rest": 4}, "shares_of_the_lowest_empty_state_percent": {"Mn 3d": 54, "O 2p": 33, "Ga 4p": 3, "the rest": 9}}, "ground_state": {"method": "r²SCAN+U", "program": "our DFT code", "energy_above_hull_meV_per_atom": 33, "magnetic_order": "antiferromagnetic"}, "notes_on_the_results": {"notes": ["The remaining notes are on the crystal's structure and ground state.", "In rougher runs, whose k-points may differ, another magnetic order lies only 2.0 meV per Mn above the one that is given, and has a gap in r²SCAN+U that is about 0.5 eV narrower.", "The electrons with a U may settle in several states, and this is the lowest that a search found in this cell."]}, "run_times": {"this_property": ["Our DFT code, r²SCAN+U single point with density of states (56 atoms, 3×3×3 k-mesh, 7×7×7 k-mesh for the density of states, spin-polarised): 3.8 min on 16 vCPUs (AMD EPYC)."]}}